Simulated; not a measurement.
{"formula": "La2Au2In", "space_group": "P4/mbm", "property": "electric field gradients and quadrupole couplings", "method": {"name": "r²SCAN", "program": "dft", "known_error": "These runs use's own PAW data, which differ from the ground state's."}, "notes": ["The gradients are for atoms at rest. Vzz is the tensor's principal value of largest size. A coupling is the size of eQVzz/h, for the isotope's tabulated quadrupole moment Q (Stone, IAEA, INDC(NDS)-0833, 2021).", "Spin–orbit coupling is left out, which can move the gradients at and beside Au and In. In our tests it moved some heavy elements' by next to nothing, and Bi's in Bi₂Se₃ by over half."], "caution": "Some of these results are doubtful; see the notes after them.", "values": {"sites": {"La": {"Vzz_1e21_V_per_m2": 2.46, "asymmetry": 0.29, "isotope": "139La", "quadrupole_coupling_size_MHz": 12.2, "highest_NQR_line_MHz": 2.6}, "Au": {"Vzz_1e21_V_per_m2": 26.6, "asymmetry": 0.03, "Vzz_axis": "along c", "isotope": "197Au", "quadrupole_coupling_size_MHz": 352, "highest_NQR_line_MHz": 176}, "In": {"Vzz_1e21_V_per_m2": 4.93, "asymmetry": 0.0, "isotope": "115In", "quadrupole_coupling_size_MHz": 92.0, "highest_NQR_line_MHz": 15.3}}}, "structure": {"cell": {"a": 8.183, "c": 3.994}, "sites": [["La", "4g", 0.1748, 0.6748, 0], ["Au", "4h", 0.3739, 0.8739, 0.5], ["In", "2b", 0, 0, 0.5]], "relaxed_in": "r²SCAN", "starting_structure": "a calculated one from the Alexandria database"}, "ground_state": {"method": "r²SCAN", "program": "dft", "energy_above_hull_meV_per_atom": 0, "magnetic_order": "none"}, "notes_on_the_results": {"notes": ["By Löwdin's projections in the DFT code, Au's d orbitals hold 9.57 electrons, and dxy + dx²−y² − (dxz + dyz)/2 − dz² is +0.01, with z along the axis of Vzz. These counts move charge from anions to cations, so they compare only between sites with like neighbours, and to about 0.03 electron. A positive imbalance makes Vzz more positive, but uneven p orbitals, which aren't counted, often outweigh it.", "The gradient at Au is less sure than the known error says. Those of linear gold(I) were 11 to 38% too small, and those of square-planar gold(III) up to 1.9 mm/s off, most of all where the measured one is near zero.", "At La and In, a coarser mesh of k-points may change the gradient by up to a quarter, or by 0.04 × 10²¹ V/m² where it is small."]}, "run_times": {"this_property": ["r²SCAN single point with electric field gradients (10 atoms, 1,372 k-points): 1.9 min on 4 vCPUs (Intel Xeon).", "r²SCAN single point with electric field gradients on a coarser k-mesh as a check (10 atoms, 704 k-points): 32 s on 4 vCPUs (Intel Xeon).", "r²SCAN single point (10 atoms, 350 k-points): 33 s on 4 vCPUs (AMD EPYC).", "Together these used 12 vCPU-minutes."]}}